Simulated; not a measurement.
{"formula": "Tl3Pb4", "space_group": "I4/mmm", "property": "relaxed structure and formation energy", "method": {"name": "r²SCAN", "program": "dft", "known_error": "On alloys and other crystals with few anions or none in our tests, it missed measured formation enthalpies by 0.05 eV per atom and volumes by 1.5% on average. Its competing phases and elements may have used any of our builds. Put on one zero, their energies agreed within 0.13 meV per atom in nine of ten, but about one magnetic run in fifty ended in another state."}, "notes": ["A learned potential took the relaxation's first steps, and DFT finished it. No distortion of lower symmetry was looked for, except any that an order of spins or orbitals brings, so the crystal may be unstable against one.", "The hull is built from a list of measured and predicted phases of these elements, in the same method. Most of those were relaxed by a learned potential and then loosely by DFT, which in a few left the potential's cell as it was.", "Without spin–orbit coupling, which lowers free atoms of Tl, Pb, Bi and Po, the cohesive energy is too high.", "The states at the Fermi level are averaged over about 0.1 eV.", "A label such as Tl1 counts that element's sites, in the structure's order.", "The formation energy is relative to hcp Tl and fcc Pb."], "structure": {"cell": {"a": 3.618, "c": 33.073}, "sites": [["Tl", "2a", 0, 0, 0], ["Tl", "4e", 0, 0, 0.2864], ["Pb", "4e", 0, 0, 0.1417], ["Pb", "4e", 0, 0, 0.4264]], "relaxed_in": "r²SCAN", "before_relaxation": {"source": "a calculated one from the Alexandria database", "space_group": "I4/mmm", "cell": {"a": 3.515, "c": 35.613}, "sites": [["Tl", "2a", 0, 0, 0], ["Tl", "4e", 0, 0, 0.2867], ["Pb", "4e", 0, 0, 0.1419], ["Pb", "4e", 0, 0, 0.4275]]}}, "values": {"formation_energy_eV_per_atom": -0.017, "energy_above_hull_meV_per_atom": 6, "cohesive_energy_eV_per_atom": 2.52, "band_gap_eV": 0.0, "states_at_fermi_level_per_eV_per_atom": 0.44, "unenhanced_sommerfeld_coefficient_mJ_per_K2_per_mol_of_atoms": 1.04, "density_g_per_cm3": 11.06, "volume_Å3_per_atom": 30.92, "magnetic_order": "none", "formation_energy_with_spin_orbit_eV_per_atom": -0.022, "band_gap_with_spin_orbit_eV": 0.0, "states_at_fermi_level_with_spin_orbit_per_eV_per_atom": 0.45, "dimensions_of_bonding": 3, "is_polar": false, "nearest_neighbours_Å": {"Pb–Pb": 3.41, "Tl–Pb": 3.49}, "neighbours": {"Tl1": "8 Pb at 3.53 Å and 4 Tl at 3.62 Å [cuboctahedron]", "Tl2": "4 Pb at 3.49 Å and 8 Tl (4 at 3.51 and 4 at 3.62 Å) [cuboctahedron]", "Pb1": "8 Pb (4 at 3.41 and 4 at 3.62 Å) and 4 Tl at 3.49 Å [cuboctahedron]", "Pb2": "8 Pb (4 at 3.41 and 4 at 3.62 Å) and 4 Tl at 3.53 Å [cuboctahedron]"}, "lowest_mixture_of_other_formulas": [{"formula": "Tl4Pb5", "space_group": "I4/mmm", "share_of_atoms": 0.964, "formation_energy_eV_per_atom": -0.023, "structure_is_from": "Alexandria"}, {"formula": "Pb", "share_of_atoms": 0.036}], "energy_above_that_mixture_meV_per_atom": 6}, "notes_on_the_results": {"notes": ["The values with spin–orbit coupling rest on a further run, with no atom moved. All the others leave it out. The coupling's change in the states at the Fermi level is only rough, above all near a band's edge, since its tetrahedra aren't corrected for the bands' curvature.", "Another structure of this formula, one from Alexandria in space group I4/mmm too, with much the same sites, lies 7 meV per atom above the crystal.", "No moments survive from a start with parallel spins."]}, "run_times": {"relaxation_and_ground_state": ["The learned potential PET-MAD, first guess at the structure, which DFT may not use (7 atoms): 15 s on 4 vCPUs (AMD EPYC).", "r²SCAN single point, 3 runs (7 atoms): from 7 s (200 k-points, light settings) to 10 s (49 k-points, spin-polarised) on 4 vCPUs (Intel Xeon), summing to 25 s.", "r²SCAN relaxation (7 atoms, 256 k-points, 7 steps): 31 s on 4 vCPUs (Intel Xeon).", "r²SCAN relaxation (7 atoms, 400 k-points, 4 steps): 13 s on 16 vCPUs (Intel Xeon).", "r²SCAN single point with band energies (7 atoms, 256 k-points, bands at 118 k-points): 16 s on 4 vCPUs (Intel Xeon).", "r²SCAN single point with density of states (7 atoms, 81 k-points, 648-point k-mesh for the density of states): 10 s on 4 vCPUs (Intel Xeon).", "r²SCAN+SOC single point with density of states (7 atoms, 81 k-points, 648-point k-mesh for the density of states): 14 s on 16 vCPUs (Intel Xeon).", "Together these used 14 vCPU-minutes."]}}